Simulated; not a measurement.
{"formula": "CsKSiTeSe2", "space_group": "P-1", "property": "electric field gradients and quadrupole couplings", "method": {"name": "r²SCAN+rVV10", "program": "dft", "known_error": "In our tests on 74 crystals, 83 quadrupole couplings of various elements lay typically 10% from the measured ones, and within 25% four times in five, though small ones can be far off."}, "notes": ["The gradients are for atoms at rest. Vzz is the tensor's principal value of largest size. A coupling is the size of eQVzz/h, for the isotope's tabulated quadrupole moment Q (Stone, IAEA, INDC(NDS)-0833, 2021). A site's number counts its element's sites in the structure's order.", "Spin–orbit coupling is left out, which can move the gradients at and beside Te. In our tests it moved some heavy elements' by next to nothing, and Bi's in Bi₂Se₃ by over half.", "The remaining notes are on the crystal's structure and ground state.", "The gap in r²SCAN+rVV10 is typically 20 to 30% too narrow, by our tests."], "caution": "Some of these results are doubtful; see the notes after them.", "structure": {"cell": {"a": 7.475, "b": 7.784, "c": 8.949, "alpha": 73.59, "beta": 68.03, "gamma": 63.2}, "sites": [["Cs", "2i", 0.1863, 0.4488, 0.1851], ["K", "2i", 0.438, 0.7951, 0.3742], ["Si", "2i", 0.1374, 0.9345, 0.7995], ["Te", "2i", 0.2419, 0.9992, 0.0191], ["Se", "2i", 0.1447, 0.1582, 0.5822], ["Se", "2i", 0.3085, 0.6258, 0.7571]], "relaxed_in": "r²SCAN+rVV10", "starting_structure": "a calculated one from the Open Quantum Materials Database"}, "values": {"sites": {"Cs": {"Vzz_1e21_V_per_m2": 3.52, "asymmetry": 0.91, "isotope": "133Cs", "quadrupole_coupling_size_MHz": 0.292, "highest_NQR_line_MHz": 0.057}, "K": {"Vzz_1e21_V_per_m2": -1.11, "asymmetry": 0.13, "Vzz_axis": "at 46° to its shortest bond (to Se)", "isotope": "39K", "quadrupole_coupling_size_MHz": 1.62, "highest_NQR_line_MHz": 0.811}, "Si": {"Vzz_1e21_V_per_m2": -3.21, "asymmetry": 0.81}, "Te": {"Vzz_1e21_V_per_m2": -45.4, "asymmetry": 0.62}, "Se1": {"Vzz_1e21_V_per_m2": 31.0, "asymmetry": 0.18}, "Se2": {"Vzz_1e21_V_per_m2": 30.5, "asymmetry": 0.16}}}, "ground_state": {"method": "r²SCAN+rVV10", "program": "dft", "energy_above_hull_meV_per_atom": 21, "magnetic_order": "none"}, "notes_on_the_results": {"notes": ["Where the asymmetry is near 1, Vzz's sign and axis say little."]}, "run_times": {"this_property": ["r²SCAN+rVV10 single point with electric field gradients (12 atoms, 100 k-points): 19 s on 16 vCPUs (Intel Xeon)."]}}